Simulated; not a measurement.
{"formula": "AcPaMoO6", "space_group": "Pc", "property": "electric field gradients and quadrupole couplings", "method": {"name": "r²SCAN", "program": "dft", "known_error": "In our tests on 74 crystals, none a known magnet or with a U, 83 quadrupole couplings lay typically 10% from the measured ones, but small ones can be far off, and in four salts with nearly degenerate d orbitals Fe's Mössbauer splittings were mostly 1.6 to 3 times too large."}, "notes": ["The gradients are for atoms at rest. Vzz is the tensor's principal value of largest size. A coupling is the size of eQVzz/h, for the isotope's tabulated quadrupole moment Q (Stone, IAEA, INDC(NDS)-0833, 2021). A site's number counts its element's sites in the structure's order.", "Spin–orbit coupling is left out, which can move the gradients at and beside Pa. In our tests it moved some heavy elements' by next to nothing, and Bi's in Bi₂Se₃ by over half.", "We haven't compared a gradient at Ac with measurement, so the known error doesn't cover it.", "The gradients are those of the magnetic state, whose order, uneven filling of the orbitals or slight distortion can give a site a gradient or an asymmetry that the structure's symmetry forbids. Where it makes a site's atoms differ, the largest is given. An NQR line leaves out the hyperfine field of that order, which would split it.", "The remaining notes are on the crystal's structure and ground state.", "Few compounds of Pa have been made, so a missing competing phase is likelier than usual.", "r²SCAN can choose the wrong magnetic order, or give one to a crystal that really has none."], "caution": "Some of these results are doubtful; see the notes after them.", "values": {"sites": {"Ac": {"Vzz_1e21_V_per_m2": -13.7, "asymmetry": 0.84}, "Pa": {"Vzz_1e21_V_per_m2": null}, "Mo": {"Vzz_1e21_V_per_m2": 7.06, "asymmetry": 0.82, "isotope": "95Mo", "quadrupole_coupling_size_MHz": 3.75, "highest_NQR_line_MHz": 1.02}, "O1": {"Vzz_1e21_V_per_m2": -3.46, "asymmetry": 0.82, "Vzz_axis": "at 89° to its shortest bond (to Mo)", "isotope": "17O", "quadrupole_coupling_size_MHz": 2.14, "highest_NQR_line_MHz": 0.584}, "O2": {"Vzz_1e21_V_per_m2": 3.2, "asymmetry": 0.51, "Vzz_axis": "towards a neighbouring Mo", "isotope": "17O", "quadrupole_coupling_size_MHz": 1.98, "highest_NQR_line_MHz": 0.568}, "O3": {"Vzz_1e21_V_per_m2": 3.91, "asymmetry": 0.45, "Vzz_axis": "at 12° to its shortest bond (to Mo)", "isotope": "17O", "quadrupole_coupling_size_MHz": 2.42, "highest_NQR_line_MHz": 0.699}, "O4": {"Vzz_1e21_V_per_m2": 3.21, "asymmetry": 0.33, "Vzz_axis": "at 12° to its shortest bond (to Mo)", "isotope": "17O", "quadrupole_coupling_size_MHz": 1.99, "highest_NQR_line_MHz": 0.584}, "O5": {"Vzz_1e21_V_per_m2": -4.07, "asymmetry": 0.16, "Vzz_axis": "at 74° to its shortest bond (to Mo)", "isotope": "17O", "quadrupole_coupling_size_MHz": 2.52, "highest_NQR_line_MHz": 0.753}, "O6": {"Vzz_1e21_V_per_m2": 3.75, "asymmetry": 0.46, "Vzz_axis": "towards a neighbouring Mo", "isotope": "17O", "quadrupole_coupling_size_MHz": 2.32, "highest_NQR_line_MHz": 0.67}}}, "structure": {"cell": {"a": 5.535, "b": 4.228, "c": 11.554, "beta": 117.98}, "sites": [["Ac", "2a", 0, 0.0349, 0], ["Pa", "2a", 0.3387, 0.3678, 0.3296], ["Mo", "2a", 0.6788, 0.272, 0.6667], ["O", "2a", 0.0044, 0.0027, 0.7177], ["O", "2a", 0.3314, 0.4948, 0.6443], ["O", "2a", 0.4214, 0.0458, 0.4908], ["O", "2a", 0.5672, 0.0158, 0.7927], ["O", "2a", 0.7321, 0.4843, 0.5287], ["O", "2a", 0.9788, 0.497, 0.8444]], "relaxed_in": "r²SCAN", "starting_structure": "a calculated one from the Alexandria database"}, "ground_state": {"method": "r²SCAN", "program": "dft", "energy_above_hull_meV_per_atom": 232, "magnetic_order": "ferromagnetic", "kind_of_order_is_decided_in_this_method": false}, "notes_on_the_results": {"notes": ["In 10²¹ V/m², Vzz comes out as +42.8 (asymmetry 0.88) at Pa. That isn't given as a value, since the f shell may be partly filled, and this calculation can't be relied on for which of its orbitals are filled.", "By Löwdin's projections, O3's p orbital along the axis of Vzz holds 1.55 electrons, and the two across it 1.62 each on average; O5's p orbital along the axis of Vzz holds 1.66 electrons, and the two across it 1.58 each on average; O6's p orbital along the axis of Vzz holds 1.57 electrons, and the two across it 1.62 each on average. These counts move charge from anions to cations, so they compare only between sites with like neighbours, and to about 0.03 electron. In our tests an imbalance of under 0.2 electron followed the gradient poorly.", "Where the asymmetry is near 1, Vzz's sign and axis say little.", "The remaining notes are on the crystal's structure and ground state.", "The crystal's relaxation began in space group P4_2nm with 18 atoms in the primitive cell, and didn't keep that symmetry.", "The magnetic order is undecided, since the lowest states are too close to rank with confidence.", "The gap depends on the order: in r²SCAN and on the same k-points, another state, with opposed spins and no net moment, has a gap that is 0.12 eV wider.", "Without a U, the gap in r²SCAN of a compound with moments on an open d shell can be several times too narrow."]}, "run_times": {"this_property": ["r²SCAN single point with electric field gradients (36 atoms, 90 k-points, spin-polarised): 2.5 min on 16 vCPUs (Intel Xeon).", "r²SCAN single point (36 atoms, 90 k-points, spin-polarised): 6.0 min on 16 vCPUs (Intel Xeon).", "Together these used 2.3 vCPU-hours."]}}